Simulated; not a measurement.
{"formula": "MnFe3", "space_group": "Imm2", "property": "relaxed structure and formation energy", "method": {"name": "r²SCAN", "program": "dft", "known_error": "On magnetic metals in our tests, it missed measured formation enthalpies by 0.08 eV per atom and volumes by 2% on average. Its competing phases and elements may have used any of our builds. Put on one zero, their energies agreed within 0.13 meV per atom in nine of ten, but about one magnetic run in fifty ended in another state."}, "notes": ["A learned potential took the relaxation's first steps, and DFT finished it. No distortion of lower symmetry was looked for, except any that an order of spins or orbitals brings, so the crystal may be unstable against one.", "The hull is built from a list of measured and predicted phases of these elements, in the same method. Most of those were relaxed by a learned potential and then loosely by DFT, which in a few left the potential's cell as it was.", "In our tests the cohesive energies of 22 transition metals missed by 0.4 eV per atom on average, and a compound carries its elements' errors in proportion.", "The states at the Fermi level are averaged over about 0.1 eV.", "A label such as Fe1 counts that element's sites, in the structure's order.", "The formation energy is relative to antiferromagnetic δ-Mn (lower in r²SCAN than its usual form) and ferromagnetic bcc Fe.", "r²SCAN puts the magnetic metals Cr, Fe and Co too low in energy beside many of their compounds, so one that has been made can seem unstable, most of all where that element is among its competing phases. In our tests, the formation energies of CoSb, Co₂P, Zr₂Co, HfCo₂, FeGe, FeSi and Cr₃Si lay about 0.1 to 0.2 eV per atom above measured ones, but those of Pt's alloys with Cr or Fe (CrPt₃, FePt, FePt₃ and Fe₃Pt) lay about as far below.", "r²SCAN can give a metal moments that are too large, or that the real one lacks, and can choose the wrong order."], "structure": {"cell": {"a": 2.493, "b": 8.618, "c": 4.78}, "sites": [["Mn", "2a", 0, 0, 0], ["Fe", "2b", 0, 0.5, -0.0113], ["Fe", "4d", 0, 0.2489, 0.7126]], "relaxed_in": "r²SCAN", "before_relaxation": {"source": "a calculated one from the Alexandria database", "space_group": "Imm2", "cell": {"a": 2.466, "b": 7.824, "c": 4.277}, "sites": [["Mn", "2a", 0, 0, 0], ["Fe", "2b", 0, 0.5, 0.0003], ["Fe", "4d", 0, 0.2495, 0.6682]]}}, "values": {"formation_energy_eV_per_atom": 0.157, "energy_above_hull_meV_per_atom": 157, "cohesive_energy_eV_per_atom": 4.15, "band_gap_eV": 0.0, "states_at_fermi_level_per_eV_per_atom": 0.62, "unenhanced_sommerfeld_coefficient_mJ_per_K2_per_mol_of_atoms": 1.46, "density_g_per_cm3": 7.19, "volume_Å3_per_atom": 12.84, "magnetic_order": "ferromagnetic", "kind_of_order_is_decided_in_this_method": true, "net_moment_μB_per_formula_unit": 12.13, "dimensions_of_bonding": 3, "is_polar": true, "nearest_neighbours_Å": {"Fe–Fe": 2.49, "Mn–Mn": 2.49}, "neighbours": {"Mn": "2 Mn at 2.49 Å and 10 Fe at 2.55 to 2.74 Å [anticuboctahedron]", "Fe1": "8 Fe (2 at 2.49, 2 at 2.53 and 4 at 2.70 Å) and 4 Mn (2 at 2.65 and 2 at 2.74 Å) [anticuboctahedron]", "Fe2": "9 Fe (2 at 2.49, 1 at 2.53 and 6 at 2.70 Å) and 3 Mn (1 at 2.55 and 2 at 2.70 Å) [anticuboctahedron]"}, "lowest_mixture_of_other_formulas": [{"formula": "Fe", "share_of_atoms": 0.75}, {"formula": "Mn", "share_of_atoms": 0.25}], "energy_above_that_mixture_meV_per_atom": 157}, "notes_on_the_results": {"notes": ["Another structure of this formula, one from the Materials Project in space group P4/mmm, lies 78 meV per atom below the crystal. That structure has a formation energy of 0.080 eV per atom and 12.1 Å³ per atom, and is listed with 4 atoms in its primitive cell. On its own mesh of k-points, that structure's gap is zero in r²SCAN."]}, "run_times": {"relaxation_and_ground_state": ["The learned potential PET-OMat, first guess at the structure, which DFT may not use (4 atoms): 12 s on 4 vCPUs (AMD EPYC).", "r²SCAN single point, 20 runs (spin-polarised): from 11 s (4 atoms, 243 k-points) to 54 s (8 atoms, 384 k-points, light settings) on 4 vCPUs (Intel Xeon), summing to 8.3 min.", "r²SCAN single point, 2 runs (8 atoms, spin-polarised): 10 s (384 k-points, light settings) and 42 s (900 k-points) on 16 vCPUs (Intel Xeon).", "r²SCAN relaxation, 7 runs (spin-polarised): from 5 s (4 atoms, 960 k-points, 2 steps) to 37 s (4 atoms, 4,096 k-points, 5 steps) on 16 vCPUs, summing to 2.6 min.", "r²SCAN single point (4 atoms, 648 k-points, spin-polarised, light settings): 32 s on 4 vCPUs (Intel Xeon).", "r²SCAN single point with band energies (4 atoms, 4,096 k-points, bands at 639 k-points, spin-polarised): 21 s on 16 vCPUs (AMD EPYC).", "Together these used 97 vCPU-minutes."]}}